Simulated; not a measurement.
{"formula": "VOCl", "space_group": "Pmmn", "property": "relaxed structure and ground state", "method": {"name": "r²SCAN", "program": "dft", "in_general": "The crystal is relaxed with density functional theory in a plane-wave PAW code, using r²SCAN, a meta-GGA functional, with spin. DFT starts from a learned potential's guess (PET-MAD or PET-OMat) where that lies near the starting structure, and from the starting structure too where the guess goes far. A few collinear magnetic orders are tried wherever a moment survives, and the relaxation keeps the starting symmetry unless such an order lowers it. All this is at 0 K, for perfectly ordered crystals, without zero-point energy, spin–orbit coupling, a Hubbard U or long-range dispersion forces."}, "values": {"volume_Å3_per_atom": 16.99, "density_g_per_cm3": 3.34, "formation_energy_eV_per_atom": -2.219, "cohesive_energy_eV_per_atom": 5.16, "band_gap_eV": 0.9, "least_direct_gap_eV": 0.95, "magnetic_order": "antiferromagnetic", "net_spin_moment_μB_per_formula_unit": 0.0, "largest_atomic_spin_moment_μB": 1.49}, "structure": {"origin_choice": 2, "cell": {"a": 3.305, "b": 3.755, "c": 8.214}, "sites": [["V", "2a", 0.25, 0.25, 0.112], ["O", "2b", 0.25, 0.75, 0.0449], ["Cl", "2b", 0.25, 0.75, 0.6812]], "relaxed_in": "r²SCAN", "starting_structure": "a measured one from the Crystallography Open Database", "before_relaxation": {"space_group": "Pmmn", "origin_choice": 2, "cell": {"a": 3.3, "b": 3.78, "c": 7.91}, "sites": [["V", "2a", 0.25, 0.25, 0.1148], ["O", "2b", 0.25, 0.75, 0.0458], ["Cl", "2b", 0.25, 0.75, 0.6721]]}}, "measured": ["Measured at an unlisted temperature: a = 3.300 Å, b = 3.780 Å and c = 7.910 Å (Haase and Brauer, Acta Crystallographica B 31, 2521, 1975; COD 2106692). The relaxed volume is 3.3% larger. In the measured cell, the relaxed fractional coordinates put every atom within 0.08 Å of its measured place."], "notes_on_the_results": {"notes": ["Relaxed VOCl: space group Pmmn, 6 atoms in the primitive cell, 16.99 Å³ per atom, 3.34 g/cm³", "Neighbours: V has 4 O (2 at 1.96 and 2 at 2.10 Å) and 2 Cl at 2.37 Å [VO₄Cl₂ octahedron, angles 80 to 104°]. O has 4 V (2 at 1.96 and 2 at 2.10 Å). Cl has 2 V at 2.37 Å (88° apart). The shortest V–V distance is 3.10 Å.", "The strongest bonds, judged by their lengths, form layers, and the shortest contact between those is Cl–Cl at 3.89 Å.", "DFT ends in this structure both from the starting structure and from a learned potential's guess.", "Formation energy: −2.219 eV per atom, from bcc V (space group Im-3m), O₂ molecules and Cl₂ molecules.", "Magnetism: antiferromagnetic, with no net moment. Spins are opposed in half of the V–V pairs at 3.10 Å and in all at 3.30 Å. The spins form alternating (110) layers, 2.5 Å apart. The pairs that O bridges at over 140° are V–O–V at 3.76 Å (147°), all opposed. The moments within atomic spheres, whose radii are about 0.4 of each atom's shortest bond and so grow with it, are V ±1.49 μB.", "This is the lowest state found from nine collinear starts. On the structure relaxed from parallel spins, rougher runs with fewer k-points give the states these energies in meV per V, by the share of V–V pairs that are opposed: this order (half at 3.11 Å, all at 3.33 Å, all at 3.75 Å and half at 6.84 Å), −13.8; 1/4 at 3.11 Å, half at 3.33 Å, half at 3.75 Å and 3/4 at 6.84 Å, −6.4; half at 3.11 Å, none at 3.33 Å, all at 3.75 Å and half at 6.84 Å, −6.2; half at 3.11 Å, all at 3.33 Å, none at 3.75 Å and half at 6.84 Å, −0.1; parallel, 0. With each relaxed and with the full k-points, this state lies 17.2 meV per V below parallel spins. The list leaves out further states, from +0.1 up.", "This order strains the crystal by up to 0.4%, which is averaged out in the structure above.", "Band gap (r²SCAN): 0.90 eV, indirect. The least direct gap is 0.95 eV. That is in the zone of the magnetic cell, which is twice as large as the crystal's primitive cell and folds its bands."]}, "run_times": {"this_calculation": ["r²SCAN single point, 15 runs: from 4 s (6 atoms, 120 k-points, light settings) to 23 s (6 atoms, 80 k-points, spin-polarised) on 4 vCPUs, summing to 2.2 min.", "r²SCAN single point (24 atoms, 32 k-points, spin-polarised, light settings): 6 s on 16 vCPUs (Intel Xeon).", "r²SCAN relaxation, 4 runs (spin-polarised): from 4 s (6 atoms, 384 k-points, 2 steps) to 15 s (12 atoms, 96 k-points, 8 steps) on 16 vCPUs, summing to 40 s.", "r²SCAN relaxation, 2 runs (6 atoms, spin-polarised): 7 s (192 k-points, 2 steps) and 8 s (100 k-points, 5 steps) on 4 vCPUs (AMD EPYC).", "r²SCAN single point with band energies, 3 runs (12 atoms, 192 k-points, spin-polarised): from 7 s (bands at 56 k-points) to 14 s (bands at 209 k-points) on 16 vCPUs, summing to 34 s.", "Together these used 31 vCPU-minutes."]}}